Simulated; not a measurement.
{"material": "amorphous Sc₀.₉Lu₀.₁O₁.₅ on GaN", "family": "amorphous insulators on GaN and silicon carbide", "design": {"channel": "GaN", "host": "Sc", "guest": "Lu", "share": 0.1, "nitrogen": 0}, "what": "one periodic stack of amorphous Sc₀.₉Lu₀.₁O₁.₅ and GaN(0001), with two interfaces", "formula": "Ga120Lu4Sc40H18N120O75", "method": "Quenched from the melt with the learned potential PET-MAD, and partly relaxed in r²SCAN with the channel's inner planes held. The barriers use this stack's line-up, HSE06 edges for the channel, and dielectric-dependent PBE0 edges for the vibrating glass. The channel is two mirrored halves, whose backs are capped with hydrogen and face each other across a gap.", "check_against_measurements": {"summary": "Barriers for holes were compared with 18 photoemission values from three groups, mostly of simple oxides on GaN. A change of insulator within one group's values was 0.63 eV off, against 1.03 eV for predicting no change, but among the metal oxides alone it was hardly better than predicting no change. Barriers for electrons failed the same check (1.6 eV off, no better than no change), and oxynitrides, the interface's own dipole and the other properties are unchecked.", "properties": {"barrier for holes": {"bar": "missed, with an error in a change of 0.63 eV, where 0.5 was allowed and predicting no change gives 1.03", "least_change_taken_as_resolved": "0.65 eV"}}, "failed": {"barrier for electrons": "an error in a change of 1.63 eV, against a bar of 0.50 and 1.60 for predicting no change"}}, "known_limit": "Against 12 measured cases on GaN and SiC, ten of this method's conduction edges were within about 0.8 eV, as often high as low. MgO's was about 3 eV too low, and that of an oxide of Al and Ti 1.5 eV too high. So a change in the barrier for electrons between insulators was no better than predicting none.", "caveats": ["By our own rule, a cell is partly crystallised if its cations' strongest Bragg peak is over half a perfect crystal's. Glassy ones have 0.15 to 0.4 of it, and some lie between.", "The hybrid's gaps of these glasses can miss those of real films by about 2 eV either way. Silica's is 9.9 eV against a measured 8.9 (Afanas'ev and Stesmans, 2000), and MgO's barriers on GaN are 2.3 eV for holes and 0.1 for electrons, against a measured 1.2 and 2.8 (Supardan and colleagues, 2019)."], "quench_ps": 13.8, "partly_crystallised": false, "strongest_bragg_peak_of_the_cations": 0.312, "barriers_ev": {"electrons": 1.667, "holes": 1.072}, "r2scan_gap_at_one_k_point_ev": 2.352, "largest_force_left_ev_angstrom": 0.082, "structure_from_learned_potential": {"lattice_angstrom": [[9.567, 5.524, 0.0], [-9.567, 5.524, 0.0], [0.0, 0.0, 44.449]], "sites_fractional": [["Ga", 0.004, 0.5024, 0.6329], ["Ga", 0.1676, 0.8342, 0.6326], ["Ga", 0.0024, 0.0006, 0.6309], ["Ga", 0.1699, 0.3358, 0.6307], ["Ga", 0.3332, 0.6642, 0.63], ["Ga", 0.337, 0.1677, 0.6312], ["Ga", 0.5042, 0.5006, 0.6308], ["Ga", 0.6699, 0.835, 0.6285], ["Ga", 0.5012, 0.0035, 0.6299], ["Ga", 0.6689, 0.3332, 0.6318], ["Ga", 0.8376, 0.6686, 0.6317], ["Ga", 0.8367, 0.1693, 0.6312], ["N", 0.1674, 0.6683, 0.6173], ["N", 0.3326, 0.9996, 0.6169], ["N", 0.1695, 0.1676, 0.6171], ["N", 0.3374, 0.5001, 0.6162], ["N", 0.5006, 0.8346, 0.6166], ["N", 0.5031, 0.3322, 0.6165], ["N", 0.6705, 0.6671, 0.6165], ["N", 0.8375, 0.0035, 0.6164], ["N", 0.6698, 0.1682, 0.6167], ["N", 0.8362, 0.5007, 0.6179], ["N", 0.0017, 0.8341, 0.6168], ["N", 0.0038, 0.3375, 0.6169], ["Ga", 0.1662, 0.6668, 0.5731], ["Ga", 0.3326, 0.9996, 0.5729], ["Ga", 0.1672, 0.1668, 0.5729], ["Ga", 0.334, 0.4998, 0.5726], ["Ga", 0.4997, 0.8335, 0.5725], ["Ga", 0.5005, 0.3329, 0.5728], ["Ga", 0.6673, 0.6661, 0.5726], ["Ga", 0.8344, 0.0011, 0.5725], ["Ga", 0.6674, 0.1672, 0.5728], ["Ga", 0.8339, 0.5, 0.5734], ["Ga", 0.0002, 0.8333, 0.573], ["Ga", 0.0006, 0.3344, 0.573], ["N", 0.0, 0.5, 0.5584], ["N", 0.1667, 0.8333, 0.5584], ["N", 0.0, 0.0, 0.5584], ["N", 0.1667, 0.3333, 0.5584], ["N", 0.3333, 0.6667, 0.5584], ["N", 0.3333, 0.1667, 0.5584], ["N", 0.5, 0.5, 0.5584], ["N", 0.6667, 0.8333, 0.5584], ["N", 0.5, 0.0, 0.5584], ["N", 0.6667, 0.3333, 0.5584], ["N", 0.8333, 0.6667, 0.5584], ["N", 0.8333, 0.1667, 0.5584], ["Ga", 0.0, 0.5, 0.5144], ["Ga", 0.1667, 0.8333, 0.5144], ["Ga", 0.0, 0.0, 0.5144], ["Ga", 0.1667, 0.3333, 0.5144], ["Ga", 0.3333, 0.6667, 0.5144], ["Ga", 0.3333, 0.1667, 0.5144], ["Ga", 0.5, 0.5, 0.5144], ["Ga", 0.6667, 0.8333, 0.5144], ["Ga", 0.5, 0.0, 0.5144], ["Ga", 0.6667, 0.3333, 0.5144], ["Ga", 0.8333, 0.6667, 0.5144], ["Ga", 0.8333, 0.1667, 0.5144], ["N", 0.1667, 0.6667, 0.5], ["N", 0.3333, 1.0, 0.5], ["N", 0.1667, 0.1667, 0.5], ["N", 0.3333, 0.5, 0.5], ["N", 0.5, 0.8333, 0.5], ["N", 0.5, 0.3333, 0.5], ["N", 0.6667, 0.6667, 0.5], ["N", 0.8333, 1.0, 0.5], ["N", 0.6667, 0.1667, 0.5], ["N", 0.8333, 0.5, 0.5], ["N", 0.0, 0.8333, 0.5], ["N", 1.0, 0.3333, 0.5], ["Ga", 0.1667, 0.6667, 0.4559], ["Ga", 0.3333, 1.0, 0.4559], ["Ga", 0.1667, 0.1667, 0.4559], ["Ga", 0.3333, 0.5, 0.4559], ["Ga", 0.5, 0.8333, 0.4559], ["Ga", 0.5, 0.3333, 0.4559], ["Ga", 0.6667, 0.6667, 0.4559], ["Ga", 0.8333, 1.0, 0.4559], ["Ga", 0.6667, 0.1667, 0.4559], ["Ga", 0.8333, 0.5, 0.4559], ["Ga", 0.0, 0.8333, 0.4559], ["Ga", 1.0, 0.3333, 0.4559], ["N", 0.0, 0.5, 0.4415], ["N", 0.1667, 0.8333, 0.4415], ["N", 0.0, 0.0, 0.4415], ["N", 0.1667, 0.3333, 0.4415], ["N", 0.3333, 0.6667, 0.4415], ["N", 0.3333, 0.1667, 0.4415], ["N", 0.5, 0.5, 0.4415], ["N", 0.6667, 0.8333, 0.4415], ["N", 0.5, 0.0, 0.4415], ["N", 0.6667, 0.3333, 0.4415], ["N", 0.8333, 0.6667, 0.4415], ["N", 0.8333, 0.1667, 0.4415], ["Ga", 0.0, 0.5, 0.3975], ["Ga", 0.1667, 0.8333, 0.3975], ["Ga", 0.0, 0.0, 0.3975], ["Ga", 0.1667, 0.3333, 0.3975], ["Ga", 0.3333, 0.6667, 0.3975], ["Ga", 0.3333, 0.1667, 0.3975], ["Ga", 0.5, 0.5, 0.3975], ["Ga", 0.6667, 0.8333, 0.3975], ["Ga", 0.5, 0.0, 0.3975], ["Ga", 0.6667, 0.3333, 0.3975], ["Ga", 0.8333, 0.6667, 0.3975], ["Ga", 0.8333, 0.1667, 0.3975], ["N", 0.1667, 0.6667, 0.3831], ["N", 0.3333, 1.0, 0.3831], ["N", 0.1667, 0.1667, 0.3831], ["N", 0.3333, 0.5, 0.3831], ["N", 0.5, 0.8333, 0.3831], ["N", 0.5, 0.3333, 0.3831], ["N", 0.6667, 0.6667, 0.3831], ["N", 0.8333, 1.0, 0.3831], ["N", 0.6667, 0.1667, 0.3831], ["N", 0.8333, 0.5, 0.3831], ["N", 0.0, 0.8333, 0.3831], ["N", 1.0, 0.3333, 0.3831], ["H", 0.3333, 1.0, 0.3602], ["H", 0.1667, 0.1667, 0.3602], ["H", 0.3333, 0.5, 0.3602], ["H", 0.5, 0.8333, 0.3602], ["H", 0.6667, 0.6667, 0.3602], ["H", 0.6667, 0.1667, 0.3602], ["H", 0.8333, 0.5, 0.3602], ["H", 0.0, 0.8333, 0.3602], ["H", 1.0, 0.3333, 0.3602], ["Ga", 0.0006, 0.5028, 0.9988], ["Ga", 0.1678, 0.8335, 0.9988], ["Ga", 0.0009, 0.0019, 0.0007], ["Ga", 0.1672, 0.3348, 0.9996], ["Ga", 0.3354, 0.6692, 0.9984], ["Ga", 0.3336, 0.1684, 0.0002], ["Ga", 0.4996, 0.5019, 1.0], ["Ga", 0.6649, 0.8342, 0.0005], ["Ga", 0.5011, 0.0007, 0.9992], ["Ga", 0.6687, 0.3388, 0.0], ["Ga", 0.8326, 0.6675, 0.002], ["Ga", 0.835, 0.1693, 0.9999], ["N", 0.1681, 0.6672, 0.0136], ["N", 0.3345, 0.0016, 0.0137], ["N", 0.1676, 0.1689, 0.0144], ["N", 0.3323, 0.5021, 0.014], ["N", 0.4987, 0.8345, 0.0141], ["N", 0.5003, 0.3346, 0.0144], ["N", 0.6646, 0.6674, 0.0151], ["N", 0.8334, 0.002, 0.0144], ["N", 0.6665, 0.1692, 0.0137], ["N", 0.8354, 0.5014, 0.0147], ["N", 0.0029, 0.8355, 0.0144], ["N", 0.0016, 0.3367, 0.014], ["Ga", 0.167, 0.6666, 0.0578], ["Ga", 0.3336, 0.0, 0.058], ["Ga", 0.167, 0.1673, 0.0584], ["Ga", 0.3332, 0.5006, 0.058], ["Ga", 0.4994, 0.8332, 0.0582], ["Ga", 0.5002, 0.3336, 0.0584], ["Ga", 0.666, 0.6665, 0.0587], ["Ga", 0.8334, 0.0004, 0.0584], ["Ga", 0.6665, 0.1669, 0.058], ["Ga", 0.834, 0.4998, 0.0585], ["Ga", 0.0012, 0.8338, 0.0584], ["Ga", 0.0005, 0.3341, 0.0581], ["N", 0.0, 0.5, 0.0728], ["N", 0.1667, 0.8333, 0.0728], ["N", 0.0, 0.0, 0.0728], ["N", 0.1667, 0.3333, 0.0728], ["N", 0.3333, 0.6667, 0.0728], ["N", 0.3333, 0.1667, 0.0728], ["N", 0.5, 0.5, 0.0728], ["N", 0.6667, 0.8333, 0.0728], ["N", 0.5, 0.0, 0.0728], ["N", 0.6667, 0.3333, 0.0728], ["N", 0.8333, 0.6667, 0.0728], ["N", 0.8333, 0.1667, 0.0728], ["Ga", 0.0, 0.5, 0.1169], ["Ga", 0.1667, 0.8333, 0.1169], ["Ga", 0.0, 0.0, 0.1169], ["Ga", 0.1667, 0.3333, 0.1169], ["Ga", 0.3333, 0.6667, 0.1169], ["Ga", 0.3333, 0.1667, 0.1169], ["Ga", 0.5, 0.5, 0.1169], ["Ga", 0.6667, 0.8333, 0.1169], ["Ga", 0.5, 0.0, 0.1169], ["Ga", 0.6667, 0.3333, 0.1169], ["Ga", 0.8333, 0.6667, 0.1169], ["Ga", 0.8333, 0.1667, 0.1169], ["N", 0.1667, 0.6667, 0.1313], ["N", 0.3333, 1.0, 0.1313], ["N", 0.1667, 0.1667, 0.1313], ["N", 0.3333, 0.5, 0.1313], ["N", 0.5, 0.8333, 0.1313], ["N", 0.5, 0.3333, 0.1313], ["N", 0.6667, 0.6667, 0.1313], ["N", 0.8333, 1.0, 0.1313], ["N", 0.6667, 0.1667, 0.1313], ["N", 0.8333, 0.5, 0.1313], ["N", 0.0, 0.8333, 0.1313], ["N", 1.0, 0.3333, 0.1313], ["Ga", 0.1667, 0.6667, 0.1753], ["Ga", 0.3333, 1.0, 0.1753], ["Ga", 0.1667, 0.1667, 0.1753], ["Ga", 0.3333, 0.5, 0.1753], ["Ga", 0.5, 0.8333, 0.1753], ["Ga", 0.5, 0.3333, 0.1753], ["Ga", 0.6667, 0.6667, 0.1753], ["Ga", 0.8333, 1.0, 0.1753], ["Ga", 0.6667, 0.1667, 0.1753], ["Ga", 0.8333, 0.5, 0.1753], ["Ga", 0.0, 0.8333, 0.1753], ["Ga", 1.0, 0.3333, 0.1753], ["N", 0.0, 0.5, 0.1897], ["N", 0.1667, 0.8333, 0.1897], ["N", 0.0, 0.0, 0.1897], ["N", 0.1667, 0.3333, 0.1897], ["N", 0.3333, 0.6667, 0.1897], ["N", 0.3333, 0.1667, 0.1897], ["N", 0.5, 0.5, 0.1897], ["N", 0.6667, 0.8333, 0.1897], ["N", 0.5, 0.0, 0.1897], ["N", 0.6667, 0.3333, 0.1897], ["N", 0.8333, 0.6667, 0.1897], ["N", 0.8333, 0.1667, 0.1897], ["Ga", 0.0, 0.5, 0.2337], ["Ga", 0.1667, 0.8333, 0.2337], ["Ga", 0.0, 0.0, 0.2337], ["Ga", 0.1667, 0.3333, 0.2337], ["Ga", 0.3333, 0.6667, 0.2337], ["Ga", 0.3333, 0.1667, 0.2337], ["Ga", 0.5, 0.5, 0.2337], ["Ga", 0.6667, 0.8333, 0.2337], ["Ga", 0.5, 0.0, 0.2337], ["Ga", 0.6667, 0.3333, 0.2337], ["Ga", 0.8333, 0.6667, 0.2337], ["Ga", 0.8333, 0.1667, 0.2337], ["N", 0.1667, 0.6667, 0.2481], ["N", 0.3333, 1.0, 0.2481], ["N", 0.1667, 0.1667, 0.2481], ["N", 0.3333, 0.5, 0.2481], ["N", 0.5, 0.8333, 0.2481], ["N", 0.5, 0.3333, 0.2481], ["N", 0.6667, 0.6667, 0.2481], ["N", 0.8333, 1.0, 0.2481], ["N", 0.6667, 0.1667, 0.2481], ["N", 0.8333, 0.5, 0.2481], ["N", 0.0, 0.8333, 0.2481], ["N", 1.0, 0.3333, 0.2481], ["H", 0.3333, 1.0, 0.2711], ["H", 0.1667, 0.1667, 0.2711], ["H", 0.3333, 0.5, 0.2711], ["H", 0.5, 0.8333, 0.2711], ["H", 0.6667, 0.6667, 0.2711], ["H", 0.6667, 0.1667, 0.2711], ["H", 0.8333, 0.5, 0.2711], ["H", 0.0, 0.8333, 0.2711], ["H", 1.0, 0.3333, 0.2711], ["O", 0.1498, 0.8369, 0.674], ["Sc", 0.0265, 0.6773, 0.7037], ["O", 0.5108, 0.005, 0.9567], ["O", 0.7458, 0.884, 0.9002], ["O", 0.4215, 0.6538, 0.7836], ["O", 0.3128, 0.46, 0.8485], ["O", 0.3307, 0.3397, 0.9052], ["O", 0.6741, 0.327, 0.6742], ["O", 0.5519, 0.2391, 0.7907], ["O", 0.522, 0.8675, 0.7302], ["O", 0.0244, 0.8519, 0.728], ["O", 0.6705, 0.07, 0.9006], ["O", 0.8802, 0.6263, 0.8489], ["Sc", 0.1514, 0.149, 0.9326], ["Sc", 0.6323, 0.1215, 0.8151], ["Sc", 0.7679, 0.7524, 0.8722], ["O", 0.788, 0.2129, 0.7834], ["O", 0.8463, 0.9956, 0.7235], ["Sc", 0.3441, 0.3434, 0.6963], ["O", 0.7752, 0.3238, 0.8438], ["O", 0.1604, 0.3273, 0.9572], ["Sc", 0.0004, 0.3361, 0.9328], ["O", 0.6432, 0.4612, 0.9013], ["O", 0.6665, 0.8356, 0.9592], ["Sc", 0.9998, 0.1652, 0.6976], ["Sc", 0.4799, 0.4939, 0.8727], ["Sc", 0.8469, 0.3315, 0.7003], ["Sc", 0.6906, 0.0254, 0.7538], ["O", 0.8402, 0.6716, 0.6742], ["O", 0.1602, 0.4872, 0.9084], ["O", 0.68, 0.6661, 0.7224], ["Sc", 0.3579, 0.8853, 0.8599], ["Sc", 0.9468, 0.4956, 0.8709], ["O", 0.7262, 0.8758, 0.7771], ["Lu", 0.5909, 0.8106, 0.8155], ["O", 0.4886, 0.6379, 0.9021], ["O", 0.2605, 0.0711, 0.7922], ["Sc", 0.1741, 0.0064, 0.6985], ["O", 0.9976, 0.8411, 0.7917], ["Sc", 0.1896, 0.5172, 0.7017], ["O", 0.1272, 0.416, 0.7895], ["Sc", 0.8243, 0.0684, 0.876], ["O", 0.838, 0.1939, 0.9588], ["Sc", 0.8339, 0.5453, 0.9297], ["O", 0.169, 0.8448, 0.8472], ["O", 0.3253, 0.4789, 0.7255], ["Sc", 0.0379, 0.6904, 0.8151], ["Sc", 0.3661, 0.7757, 0.7607], ["O", 0.9375, 0.9162, 0.8572], ["Sc", 0.1574, 0.3032, 0.7588], ["O", 0.4798, 0.0936, 0.8477], ["Sc", 0.1603, 0.293, 0.8701], ["Sc", 0.8087, 0.8275, 0.6958], ["O", 0.176, 0.179, 0.7203], ["Sc", 0.4019, 0.2112, 0.7607], ["O", 0.3956, 0.7561, 0.8383], ["O", 0.0131, 0.5114, 0.6756], ["O", 0.3437, 0.8459, 0.9049], ["O", 0.8251, 0.6708, 0.9611], ["Lu", 0.5463, 0.8465, 0.9224], ["O", 0.8299, 0.3614, 0.9061], ["O", 0.8386, 0.494, 0.7235], ["O", 0.6597, 0.5113, 0.779], ["Sc", 0.6775, 0.5063, 0.6987], ["Sc", 0.1783, 0.6694, 0.9315], ["O", 0.5105, 0.3385, 0.7235], ["Sc", 0.4984, 0.8339, 0.6876], ["O", 0.3427, 0.1645, 0.6736], ["O", 0.6717, 0.3555, 0.9577], ["O", 0.0801, 0.5387, 0.8368], ["O", 0.8591, 0.1906, 0.6722], ["O", 0.1766, 0.0036, 0.9085], ["Sc", 0.5137, 0.1578, 0.6999], ["O", 0.9877, 0.2202, 0.8437], ["O", 0.5405, 0.3667, 0.8474], ["Sc", 0.4984, 0.342, 0.9342], ["O", 0.8682, 0.7356, 0.9069], ["Sc", 0.9018, 0.9142, 0.7602], ["O", 0.3436, 0.6695, 0.9556], ["O", 0.9986, 0.0022, 0.9587], ["O", 0.513, 0.4806, 0.6715], ["O", 0.8832, 0.4975, 0.7949], ["Sc", 0.7085, 0.5044, 0.8217], ["Lu", 0.0593, 0.0398, 0.8196], ["Sc", 0.1712, 0.903, 0.765], ["O", 0.5015, 0.1773, 0.9124], ["O", 1.0, 0.9981, 0.6732], ["Sc", 0.3372, 0.5041, 0.9319], ["O", 0.0029, 0.5125, 0.9563], ["Sc", 0.7415, 0.3821, 0.7643], ["O", 0.0196, 0.3311, 0.7225], ["Sc", 0.2668, 0.5636, 0.8196], ["O", 0.1785, 0.3398, 0.6724], ["O", 0.3483, 0.3465, 0.7745], ["Sc", 0.8314, 0.8395, 0.9397], ["Sc", 0.6273, 0.2782, 0.8771], ["O", 0.193, 0.6788, 0.7248], ["O", 0.3302, 0.0358, 0.7313], ["O", 0.6673, 0.8373, 0.6701], ["Sc", 0.0559, 0.8395, 0.8834], ["O", 0.1925, 0.8309, 0.9577], ["O", 0.6275, 0.6451, 0.8394], ["Sc", 0.9474, 0.3445, 0.8118], ["O", 0.0155, 0.1845, 0.9049], ["O", 0.2053, 0.7645, 0.785], ["Lu", 0.5127, 0.5532, 0.757], ["O", 0.0227, 0.1065, 0.7768], ["Sc", 0.3906, 0.1923, 0.827], ["Sc", 0.6733, 0.18, 0.9365], ["O", 0.031, 0.6492, 0.9015], ["O", 0.4757, 0.4816, 0.959], ["O", 0.5319, 0.953, 0.7859], ["O", 0.3263, 0.1646, 0.9576], ["O", 0.337, 0.6604, 0.6715], ["O", 0.6975, 0.003, 0.839], ["Sc", 0.3344, 0.9996, 0.933], ["O", 0.678, 0.1927, 0.7273], ["O", 0.4996, 0.0044, 0.6719], ["O", 0.2243, 0.175, 0.8476]]}, "structure_after_r2scan": {"lattice_angstrom": [[9.567, 5.524, 0.0], [-9.567, 5.524, 0.0], [0.0, 0.0, 44.449]], "sites_fractional": [["Ga", 0.0022, 0.498, 0.6332], ["Ga", 0.1657, 0.8296, 0.6328], ["Ga", 0.0008, 0.9962, 0.631], ["Ga", 0.1683, 0.3315, 0.6308], ["Ga", 0.3312, 0.6595, 0.6302], ["Ga", 0.3356, 0.1634, 0.6314], ["Ga", 0.503, 0.4967, 0.6312], ["Ga", 0.6685, 0.8311, 0.6288], ["Ga", 0.4999, 0.9994, 0.6301], ["Ga", 0.6674, 0.3289, 0.6322], ["Ga", 0.8361, 0.6641, 0.632], ["Ga", 0.8356, 0.1655, 0.6314], ["N", 0.1659, 0.6641, 0.6174], ["N", 0.3313, 0.9956, 0.617], ["N", 0.1681, 0.1636, 0.6172], ["N", 0.3362, 0.4962, 0.6163], ["N", 0.4991, 0.8305, 0.6168], ["N", 0.502, 0.3286, 0.6167], ["N", 0.6694, 0.6635, 0.6167], ["N", 0.836, 0.9995, 0.6165], ["N", 0.6685, 0.1645, 0.6169], ["N", 0.8348, 0.4966, 0.6181], ["N", 0.0003, 0.8301, 0.6169], ["N", 0.0025, 0.3338, 0.617], ["Ga", 0.1659, 0.6664, 0.5733], ["Ga", 0.3324, 0.9992, 0.573], ["Ga", 0.167, 0.1663, 0.5731], ["Ga", 0.3339, 0.4993, 0.5727], ["Ga", 0.4995, 0.833, 0.5727], ["Ga", 0.5004, 0.3325, 0.573], ["Ga", 0.6672, 0.6657, 0.5728], ["Ga", 0.8343, 0.0007, 0.5727], ["Ga", 0.6672, 0.1669, 0.573], ["Ga", 0.8337, 0.4995, 0.5736], ["Ga", 0.0, 0.8328, 0.5731], ["Ga", 0.0005, 0.3341, 0.5732], ["N", 0.0, 0.5, 0.5584], ["N", 0.1667, 0.8333, 0.5584], ["N", 0.0, 0.0, 0.5584], ["N", 0.1667, 0.3333, 0.5584], ["N", 0.3333, 0.6667, 0.5584], ["N", 0.3333, 0.1667, 0.5584], ["N", 0.5, 0.5, 0.5584], ["N", 0.6667, 0.8333, 0.5584], ["N", 0.5, 0.0, 0.5584], ["N", 0.6667, 0.3333, 0.5584], ["N", 0.8333, 0.6667, 0.5584], ["N", 0.8333, 0.1667, 0.5584], ["Ga", 0.0, 0.5, 0.5144], ["Ga", 0.1667, 0.8333, 0.5144], ["Ga", 0.0, 0.0, 0.5144], ["Ga", 0.1667, 0.3333, 0.5144], ["Ga", 0.3333, 0.6667, 0.5144], ["Ga", 0.3333, 0.1667, 0.5144], ["Ga", 0.5, 0.5, 0.5144], ["Ga", 0.6667, 0.8333, 0.5144], ["Ga", 0.5, 0.0, 0.5144], ["Ga", 0.6667, 0.3333, 0.5144], ["Ga", 0.8333, 0.6667, 0.5144], ["Ga", 0.8333, 0.1667, 0.5144], ["N", 0.1667, 0.6667, 0.5], ["N", 0.3333, 1.0, 0.5], ["N", 0.1667, 0.1667, 0.5], ["N", 0.3333, 0.5, 0.5], ["N", 0.5, 0.8333, 0.5], ["N", 0.5, 0.3333, 0.5], ["N", 0.6667, 0.6667, 0.5], ["N", 0.8333, 1.0, 0.5], ["N", 0.6667, 0.1667, 0.5], ["N", 0.8333, 0.5, 0.5], ["N", 0.0, 0.8333, 0.5], ["N", 1.0, 0.3333, 0.5], ["Ga", 0.1667, 0.6667, 0.4559], ["Ga", 0.3333, 1.0, 0.4559], ["Ga", 0.1667, 0.1667, 0.4559], ["Ga", 0.3333, 0.5, 0.4559], ["Ga", 0.5, 0.8333, 0.4559], ["Ga", 0.5, 0.3333, 0.4559], ["Ga", 0.6667, 0.6667, 0.4559], ["Ga", 0.8333, 1.0, 0.4559], ["Ga", 0.6667, 0.1667, 0.4559], ["Ga", 0.8333, 0.5, 0.4559], ["Ga", 0.0, 0.8333, 0.4559], ["Ga", 1.0, 0.3333, 0.4559], ["N", 0.0, 0.5, 0.4415], ["N", 0.1667, 0.8333, 0.4415], ["N", 0.0, 0.0, 0.4415], ["N", 0.1667, 0.3333, 0.4415], ["N", 0.3333, 0.6667, 0.4415], ["N", 0.3333, 0.1667, 0.4415], ["N", 0.5, 0.5, 0.4415], ["N", 0.6667, 0.8333, 0.4415], ["N", 0.5, 0.0, 0.4415], ["N", 0.6667, 0.3333, 0.4415], ["N", 0.8333, 0.6667, 0.4415], ["N", 0.8333, 0.1667, 0.4415], ["Ga", 0.0, 0.5, 0.3975], ["Ga", 0.1667, 0.8333, 0.3975], ["Ga", 0.0, 0.0, 0.3975], ["Ga", 0.1667, 0.3333, 0.3975], ["Ga", 0.3333, 0.6667, 0.3975], ["Ga", 0.3333, 0.1667, 0.3975], ["Ga", 0.5, 0.5, 0.3975], ["Ga", 0.6667, 0.8333, 0.3975], ["Ga", 0.5, 0.0, 0.3975], ["Ga", 0.6667, 0.3333, 0.3975], ["Ga", 0.8333, 0.6667, 0.3975], ["Ga", 0.8333, 0.1667, 0.3975], ["N", 0.1667, 0.6667, 0.3831], ["N", 0.3333, 1.0, 0.3831], ["N", 0.1667, 0.1667, 0.3831], ["N", 0.3333, 0.5, 0.3831], ["N", 0.5, 0.8333, 0.3831], ["N", 0.5, 0.3333, 0.3831], ["N", 0.6667, 0.6667, 0.3831], ["N", 0.8333, 1.0, 0.3831], ["N", 0.6667, 0.1667, 0.3831], ["N", 0.8333, 0.5, 0.3831], ["N", 0.0, 0.8333, 0.3831], ["N", 1.0, 0.3333, 0.3831], ["H", 0.3333, 1.0, 0.3602], ["H", 0.1667, 0.1667, 0.3602], ["H", 0.3333, 0.5, 0.3602], ["H", 0.5, 0.8333, 0.3602], ["H", 0.6667, 0.6667, 0.3602], ["H", 0.6667, 0.1667, 0.3602], ["H", 0.8333, 0.5, 0.3602], ["H", 0.0, 0.8333, 0.3602], ["H", 1.0, 0.3333, 0.3602], ["Ga", 0.0005, 0.5035, 1.0], ["Ga", 0.1674, 0.8362, 0.9999], ["Ga", 0.9986, 0.0032, 0.0009], ["Ga", 0.1662, 0.3368, 0.9994], ["Ga", 0.334, 0.6704, 0.9986], ["Ga", 0.3306, 0.1686, 1.0], ["Ga", 0.4971, 0.5031, 0.9995], ["Ga", 0.6629, 0.8343, 0.0009], ["Ga", 0.4992, 0.0018, 0.9992], ["Ga", 0.6666, 0.3408, 0.0001], ["Ga", 0.832, 0.669, 0.0007], ["Ga", 0.8329, 0.1702, 1.0], ["N", 0.1681, 0.6696, 0.0142], ["N", 0.3343, 0.0041, 0.0141], ["N", 0.1657, 0.1703, 0.0143], ["N", 0.331, 0.5035, 0.0141], ["N", 0.4973, 0.8359, 0.0143], ["N", 0.4976, 0.3358, 0.0141], ["N", 0.6639, 0.6674, 0.0147], ["N", 0.8311, 0.0028, 0.0145], ["N", 0.665, 0.1708, 0.0137], ["N", 0.8342, 0.5033, 0.0145], ["N", 0.0008, 0.8366, 0.0143], ["N", 0.0002, 0.336, 0.0143], ["Ga", 0.1673, 0.667, 0.058], ["Ga", 0.3338, 0.0006, 0.058], ["Ga", 0.1668, 0.1675, 0.0583], ["Ga", 0.3329, 0.5006, 0.058], ["Ga", 0.4991, 0.8335, 0.0582], ["Ga", 0.4997, 0.3337, 0.0581], ["Ga", 0.666, 0.6664, 0.0584], ["Ga", 0.833, 0.0006, 0.0584], ["Ga", 0.6663, 0.1671, 0.0579], ["Ga", 0.8337, 0.5004, 0.0584], ["Ga", 0.0004, 0.8337, 0.0582], ["Ga", 0.0003, 0.3338, 0.0581], ["N", 0.0, 0.5, 0.0728], ["N", 0.1667, 0.8333, 0.0728], ["N", 0.0, 0.0, 0.0728], ["N", 0.1667, 0.3333, 0.0728], ["N", 0.3333, 0.6667, 0.0728], ["N", 0.3333, 0.1667, 0.0728], ["N", 0.5, 0.5, 0.0728], ["N", 0.6667, 0.8333, 0.0728], ["N", 0.5, 0.0, 0.0728], ["N", 0.6667, 0.3333, 0.0728], ["N", 0.8333, 0.6667, 0.0728], ["N", 0.8333, 0.1667, 0.0728], ["Ga", 0.0, 0.5, 0.1169], ["Ga", 0.1667, 0.8333, 0.1169], ["Ga", 0.0, 0.0, 0.1169], ["Ga", 0.1667, 0.3333, 0.1169], ["Ga", 0.3333, 0.6667, 0.1169], ["Ga", 0.3333, 0.1667, 0.1169], ["Ga", 0.5, 0.5, 0.1169], ["Ga", 0.6667, 0.8333, 0.1169], ["Ga", 0.5, 0.0, 0.1169], ["Ga", 0.6667, 0.3333, 0.1169], ["Ga", 0.8333, 0.6667, 0.1169], ["Ga", 0.8333, 0.1667, 0.1169], ["N", 0.1667, 0.6667, 0.1313], ["N", 0.3333, 1.0, 0.1313], ["N", 0.1667, 0.1667, 0.1313], ["N", 0.3333, 0.5, 0.1313], ["N", 0.5, 0.8333, 0.1313], ["N", 0.5, 0.3333, 0.1313], ["N", 0.6667, 0.6667, 0.1313], ["N", 0.8333, 1.0, 0.1313], ["N", 0.6667, 0.1667, 0.1313], ["N", 0.8333, 0.5, 0.1313], ["N", 0.0, 0.8333, 0.1313], ["N", 1.0, 0.3333, 0.1313], ["Ga", 0.1667, 0.6667, 0.1753], ["Ga", 0.3333, 1.0, 0.1753], ["Ga", 0.1667, 0.1667, 0.1753], ["Ga", 0.3333, 0.5, 0.1753], ["Ga", 0.5, 0.8333, 0.1753], ["Ga", 0.5, 0.3333, 0.1753], ["Ga", 0.6667, 0.6667, 0.1753], ["Ga", 0.8333, 1.0, 0.1753], ["Ga", 0.6667, 0.1667, 0.1753], ["Ga", 0.8333, 0.5, 0.1753], ["Ga", 0.0, 0.8333, 0.1753], ["Ga", 1.0, 0.3333, 0.1753], ["N", 0.0, 0.5, 0.1897], ["N", 0.1667, 0.8333, 0.1897], ["N", 0.0, 0.0, 0.1897], ["N", 0.1667, 0.3333, 0.1897], ["N", 0.3333, 0.6667, 0.1897], ["N", 0.3333, 0.1667, 0.1897], ["N", 0.5, 0.5, 0.1897], ["N", 0.6667, 0.8333, 0.1897], ["N", 0.5, 0.0, 0.1897], ["N", 0.6667, 0.3333, 0.1897], ["N", 0.8333, 0.6667, 0.1897], ["N", 0.8333, 0.1667, 0.1897], ["Ga", 0.0, 0.5, 0.2337], ["Ga", 0.1667, 0.8333, 0.2337], ["Ga", 0.0, 0.0, 0.2337], ["Ga", 0.1667, 0.3333, 0.2337], ["Ga", 0.3333, 0.6667, 0.2337], ["Ga", 0.3333, 0.1667, 0.2337], ["Ga", 0.5, 0.5, 0.2337], ["Ga", 0.6667, 0.8333, 0.2337], ["Ga", 0.5, 0.0, 0.2337], ["Ga", 0.6667, 0.3333, 0.2337], ["Ga", 0.8333, 0.6667, 0.2337], ["Ga", 0.8333, 0.1667, 0.2337], ["N", 0.1667, 0.6667, 0.2481], ["N", 0.3333, 1.0, 0.2481], ["N", 0.1667, 0.1667, 0.2481], ["N", 0.3333, 0.5, 0.2481], ["N", 0.5, 0.8333, 0.2481], ["N", 0.5, 0.3333, 0.2481], ["N", 0.6667, 0.6667, 0.2481], ["N", 0.8333, 1.0, 0.2481], ["N", 0.6667, 0.1667, 0.2481], ["N", 0.8333, 0.5, 0.2481], ["N", 0.0, 0.8333, 0.2481], ["N", 1.0, 0.3333, 0.2481], ["H", 0.3333, 1.0, 0.2711], ["H", 0.1667, 0.1667, 0.2711], ["H", 0.3333, 0.5, 0.2711], ["H", 0.5, 0.8333, 0.2711], ["H", 0.6667, 0.6667, 0.2711], ["H", 0.6667, 0.1667, 0.2711], ["H", 0.8333, 0.5, 0.2711], ["H", 0.0, 0.8333, 0.2711], ["H", 1.0, 0.3333, 0.2711], ["O", 0.1468, 0.8272, 0.6741], ["Sc", 0.023, 0.6672, 0.704], ["O", 0.5088, 0.009, 0.9569], ["O", 0.757, 0.9269, 0.9048], ["O", 0.4142, 0.636, 0.7826], ["O", 0.3203, 0.4499, 0.8482], ["O", 0.3266, 0.3443, 0.9055], ["O", 0.6711, 0.3191, 0.6745], ["O", 0.5479, 0.2224, 0.7892], ["O", 0.516, 0.8558, 0.7302], ["O", 0.0217, 0.841, 0.7282], ["O", 0.6549, 0.088, 0.8989], ["O", 0.8879, 0.5987, 0.8512], ["Sc", 0.1416, 0.1494, 0.9324], ["Sc", 0.6225, 0.1101, 0.8131], ["Sc", 0.7485, 0.8034, 0.8713], ["O", 0.783, 0.1942, 0.7834], ["O", 0.8425, 0.9843, 0.7236], ["Sc", 0.3404, 0.333, 0.696], ["O", 0.7712, 0.2455, 0.8465], ["O", 0.1594, 0.3338, 0.9569], ["Sc", 0.9986, 0.3412, 0.9341], ["O", 0.6262, 0.4549, 0.902], ["O", 0.6589, 0.8333, 0.9598], ["Sc", 0.9949, 0.1535, 0.6977], ["Sc", 0.4928, 0.4973, 0.8737], ["Sc", 0.8428, 0.3209, 0.701], ["Sc", 0.6887, 0.0124, 0.7534], ["O", 0.8369, 0.6623, 0.6743], ["O", 0.1469, 0.5013, 0.907], ["O", 0.6791, 0.6566, 0.7229], ["Sc", 0.3508, 0.8728, 0.8599], ["Sc", 0.9855, 0.5081, 0.8772], ["O", 0.7232, 0.865, 0.7771], ["Lu", 0.5797, 0.7934, 0.8138], ["O", 0.4958, 0.6502, 0.9014], ["O", 0.2585, 0.0591, 0.7927], ["Sc", 0.1713, 0.9959, 0.6989], ["O", 0.9919, 0.8258, 0.7926], ["Sc", 0.1846, 0.5048, 0.7013], ["O", 0.1211, 0.4002, 0.7893], ["Sc", 0.82, 0.1041, 0.8742], ["O", 0.8323, 0.1967, 0.9588], ["Sc", 0.8118, 0.5532, 0.9254], ["O", 0.1581, 0.8178, 0.8496], ["O", 0.3189, 0.4652, 0.7256], ["Sc", 0.037, 0.6702, 0.817], ["Sc", 0.3577, 0.7584, 0.76], ["O", 0.9383, 0.9046, 0.8551], ["Sc", 0.1528, 0.2912, 0.7584], ["O", 0.4733, 0.0815, 0.8465], ["Sc", 0.1676, 0.2813, 0.8687], ["Sc", 0.8047, 0.8173, 0.6959], ["O", 0.1735, 0.1688, 0.72], ["Sc", 0.3936, 0.1949, 0.7601], ["O", 0.3859, 0.7425, 0.8375], ["O", 0.0092, 0.502, 0.6758], ["O", 0.34, 0.8464, 0.9057], ["O", 0.8258, 0.6772, 0.9598], ["Lu", 0.5444, 0.8591, 0.9235], ["O", 0.8301, 0.3681, 0.906], ["O", 0.8351, 0.4847, 0.7242], ["O", 0.6567, 0.503, 0.7802], ["Sc", 0.6751, 0.4968, 0.6989], ["Sc", 0.172, 0.6754, 0.9343], ["O", 0.5064, 0.3319, 0.7241], ["Sc", 0.4941, 0.8251, 0.6876], ["O", 0.3396, 0.1559, 0.6737], ["O", 0.6617, 0.3563, 0.958], ["O", 0.0797, 0.5173, 0.8375], ["O", 0.8559, 0.1813, 0.6723], ["O", 0.1569, 0.9966, 0.909], ["Sc", 0.5109, 0.1478, 0.7002], ["O", 0.9967, 0.2008, 0.8409], ["O", 0.5585, 0.364, 0.8463], ["Sc", 0.4857, 0.3381, 0.9341], ["O", 0.8337, 0.7351, 0.9031], ["Sc", 0.898, 0.8991, 0.7603], ["O", 0.3413, 0.6722, 0.956], ["O", 0.9914, 0.0087, 0.9592], ["O", 0.5102, 0.4735, 0.6718], ["O", 0.8711, 0.4755, 0.7983], ["Sc", 0.7156, 0.5244, 0.8236], ["Lu", 0.0587, 0.0365, 0.8195], ["Sc", 0.1638, 0.8884, 0.7665], ["O", 0.4903, 0.1773, 0.9122], ["O", 0.9964, 0.9886, 0.6733], ["Sc", 0.3381, 0.5135, 0.9307], ["O", 0.0129, 0.5118, 0.9586], ["Sc", 0.7369, 0.3771, 0.7659], ["O", 0.0154, 0.3198, 0.7225], ["Sc", 0.2635, 0.5465, 0.8193], ["O", 0.1751, 0.331, 0.6724], ["O", 0.3438, 0.3316, 0.7753], ["Sc", 0.8255, 0.8466, 0.939], ["Sc", 0.6277, 0.2556, 0.8768], ["O", 0.1881, 0.6653, 0.7251], ["O", 0.3263, 0.0243, 0.731], ["O", 0.6634, 0.8283, 0.6704], ["Sc", 0.0325, 0.8291, 0.8822], ["O", 0.1937, 0.8393, 0.9591], ["O", 0.6311, 0.6452, 0.8407], ["Sc", 0.9417, 0.3247, 0.8129], ["O", 0.0173, 0.2, 0.9038], ["O", 0.2022, 0.7513, 0.7856], ["Lu", 0.5063, 0.5351, 0.7564], ["O", 0.0211, 0.093, 0.7754], ["Sc", 0.3962, 0.194, 0.826], ["Sc", 0.6674, 0.1879, 0.9376], ["O", 0.0178, 0.6586, 0.9063], ["O", 0.4675, 0.4838, 0.9587], ["O", 0.5289, 0.9369, 0.7866], ["O", 0.3164, 0.1629, 0.9576], ["O", 0.3328, 0.6516, 0.6716], ["O", 0.6996, 0.9479, 0.8458], ["Sc", 0.3234, 0.0007, 0.9313], ["O", 0.6738, 0.1806, 0.727], ["O", 0.4967, 0.9964, 0.672], ["O", 0.229, 0.161, 0.8482]]}, "definitions": "The barrier for holes is the channel's valence edge less the insulator's, and that for electrons is the insulator's conduction edge less the channel's. By our own rule, the glass's valence edge passes over one filled level for every 20 anions, which in oxides usually puts it 0.2 to 0.7 eV under the highest, and with nitrogen can put it further. Its conduction edge passes over up to as many empty levels that are spread over fewer than ten atoms.", "run_times": ["r²SCAN and HSE06 on the channel's crystal (4 atoms): 11 s on 16 vCPUs (Intel Xeon).", "melt, quench and vibrations of the glass with PET-MAD, 6 runs (105 atoms): 1,965 to 2,564 s each on 4 vCPUs (AMD EPYC).", "r²SCAN relaxation of the glass in the DFT code, 6 runs (105 atoms): 115 to 315 s each on 16 vCPUs (AMD EPYC).", "levels of the glass in the DFT code, once with HSE06 and twice with dielectric-dependent PBE0, 6 runs (105 atoms): 266 to 938 s each on 16 vCPUs (AMD EPYC, Intel Xeon).", "melt and quench of the insulator on the channel with PET-MAD, 10 runs (287 atoms): 831 to 2,193 s each on 16 vCPUs (AMD EPYC, Intel Xeon).", "r²SCAN relaxation of the stack in the DFT code, 10 runs (377 atoms): 356 to 1,057 s each on 16 vCPUs (AMD EPYC, Intel Xeon)."]}